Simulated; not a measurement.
{"formula": "Sr3CaAl8", "space_group": "P3m1", "property": "orbital make-up of the electronic states", "method": {"name": "r²SCAN, with Löwdin's projections of the states", "program": "our DFT code", "known_error": "In our tests on 61 crystals, our DFT code and VASP agreed within 0.05 eV on a centre and 1 point on a share nine times in ten, but another choice of orbitals often changes a share by 10 to 60% of itself, and typically moves a centre by 0.1 eV, or by 0.3 for an early metal's d and 0.7 for a metal's p."}, "notes": ["Our DFT code projects the states on free atoms' orbitals, made orthogonal by Löwdin's method, and our own script averages over energy, so counts and shares are approximate.", "A shell's centre is the mean energy of the middle 80% of its filled states, over all its element's atoms, and its marks are the means around their 10% and 90% points. Its count includes its share of the bonds, so a formally empty shell has one too.", "Energies are from the Fermi level, and states are counted down to −17 eV. A shell may have gaps between its marks, so its centre is a mean and needn't be a level. Weight in a distant band can pull a mark far out, and the centre too.", "Densities of states are of both spins, and are converged to about 5%, except beside narrow peaks and in dips. Those at the Fermi level are averaged over about 0.1 eV, so beside a steep edge they take in its tail.", "The rest of the states lies in shells that aren't named, such as most elements' outer s, or in no orbital, as between the atoms. Most metals' empty p shells aren't projected on, so their neighbours' counts and shares take in part of that weight.", "The empty d shells of Sr and Ca are projected on for the shares, and not for the counts.", "The d shells of Sr and Ca are wide enough to take in part of the neighbours' states, so their weight at the Fermi level can be too high."], "caution": "The crystal's structure or ground state is in some doubt; see the notes after the results.", "values": {"filled_shells": {"Al 3p": {"electrons_per_atom": 2.5, "centre_eV": -2.59, "lower_mark_eV": -6.3, "upper_mark_eV": -0.5}}, "states_at_the_fermi_level_per_eV_per_atom": 0.48, "mean_states_per_eV_per_atom_in_ranges_from_the_fermi_level": {"−1.5 to 0 eV": 0.51, "−0.3 to 0 eV": 0.46, "0 to 0.3 eV": 0.48, "0 to 1.5 eV": 0.39}, "shares_at_the_fermi_level_percent": {"Al 3p": 53, "Sr 4d": 25, "Ca 3d": 7, "the rest": 15}, "states_at_the_fermi_level_per_eV_per_atom_of_its_element": {"Sr 4d": 0.47, "Ca 3d": 0.43, "Al 3p": 0.38}}, "structure": {"cell": {"a": 5.803, "c": 9.507}, "sites": [["Sr", "1a", 0, 0, 0], ["Sr", "1a", 0, 0, 0.3673], ["Sr", "1b", "1/3", "2/3", 0.5025], ["Ca", "1b", "1/3", "2/3", 0.8667], ["Al", "1c", "2/3", "1/3", 0.4391], ["Al", "1c", "2/3", "1/3", 0.9346], ["Al", "3d", 0.4981, 0.5019, 0.1809], ["Al", "3d", 0.8341, 0.1659, 0.6881]], "relaxed_in": "r²SCAN", "starting_structure": "a calculated one from the Alexandria database"}, "ground_state": {"method": "r²SCAN", "program": "our DFT code", "energy_above_hull_meV_per_atom": 38, "magnetic_order": "none"}, "notes_on_the_results": {"notes": ["Within 1.5 eV of the Fermi level the density of states, per eV and atom and averaged over about 0.1 eV, is highest (0.62) at −1.45 eV. It stays above half of that from −2.78 to +0.83 eV, which reaches beyond those 1.5 eV. Within 1.5 eV of the Fermi level it is lowest (0.23) at +1.00 eV.", "The remaining notes are on the crystal's structure and ground state.", "Another structure of this formula, one from the Materials Project in space group R3m, lies 19 meV per atom below the crystal."]}, "run_times": {"this_property": ["Our DFT code, r²SCAN single point with density of states, 2 runs (12 atoms, 196 k-points, 1,183-point k-mesh for the density of states): 21 to 27 s each on 16 vCPUs (AMD EPYC).", "Of these, the runs added for the analysis of the shells (methods run: r²SCAN) used 7.2 vCPU-minutes.", "Of these, the runs added for the analysis of the Fermi level (methods run: r²SCAN) used 5.6 vCPU-minutes.", "A calculation may also rest on runs that weren't added for it."]}}